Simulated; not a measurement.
{"formula": "La8P3Se4S", "space_group": "R-3m", "property": "orbital make-up of the electronic states", "method": {"name": "r²SCAN+rVV10, with Löwdin's projections of the states", "program": "our DFT code", "known_error": "In our tests on 61 crystals, our DFT code and VASP agreed within 0.05 eV on a centre and 1 point on a share nine times in ten, but another choice of orbitals often changes a share by 10 to 60% of itself, and typically moves a centre by 0.1 eV, or by 0.3 for an early metal's d and 0.7 for a metal's p."}, "notes": ["Our DFT code projects the states on free atoms' orbitals, made orthogonal by Löwdin's method, and our own script averages over energy, so counts and shares are approximate.", "A shell's centre is the mean energy of the middle 80% of its filled states, over all its element's atoms, and its marks are the means around their 10% and 90% points. Its count includes its share of the bonds, so a formally empty shell has one too.", "Energies are from the Fermi level, and states are counted down to −12 eV, or −17 for La 5d, P 3p, Se 4p and S 3p. A shell may have gaps between its marks, so its centre is a mean and needn't be a level. Weight in a distant band can pull a mark far out, and the centre too.", "Densities of states are of both spins, and are converged to about 5%, except beside narrow peaks and in dips. Those at the Fermi level are averaged over about 0.1 eV, so beside a steep edge they take in its tail.", "The rest of the states lies in shells that aren't named, such as most elements' outer s, or in no orbital, as between the atoms. Most metals' empty p shells aren't projected on, so their neighbours' counts and shares take in part of that weight.", "The d shell of La is wide enough to take in part of the neighbours' states, so its weight in the filled states and at the Fermi level can be too high.", "The f shell of La is empty in the free atom, so its count is mixed in from other states, and its weight in the filled states and at the Fermi level depends much on the projection.", "These states are calculated without spin–orbit coupling, which would split Se 4p."], "values": {"filled_shells": {"La 5d": {"electrons_per_atom": 2.0, "centre_eV": null, "lower_mark_eV": null, "upper_mark_eV": -0.4}, "La 4f": {"electrons_per_atom": 0.2, "centre_eV": -2.44, "lower_mark_eV": -4.7, "upper_mark_eV": -0.2}, "P 3p": {"electrons_per_atom": 3.7, "centre_eV": -2.7, "lower_mark_eV": -3.5, "upper_mark_eV": -2.4}, "Se 4p": {"electrons_per_atom": 4.5, "centre_eV": -4.16, "lower_mark_eV": -4.9, "upper_mark_eV": -3.2}, "S 3p": {"electrons_per_atom": 4.5, "centre_eV": -4.54, "lower_mark_eV": -5.1, "upper_mark_eV": -3.8}}, "states_at_the_fermi_level_per_eV_per_atom": 0.35, "mean_states_per_eV_per_atom_in_ranges_from_the_fermi_level": {"−1.5 to 0 eV": 0.21, "−0.3 to 0 eV": 0.38, "0 to 0.3 eV": 0.45, "0 to 1.5 eV": 0.75}, "shares_at_the_fermi_level_percent": {"La 5d": 75, "La 4f": 13, "Se 4p": 4, "P 3p": 3, "S 3p": 1, "the rest": 5}, "states_at_the_fermi_level_per_eV_per_atom_of_its_element": {"La 5d": 0.52, "La 4f": 0.093, "P 3p": 0.052, "Se 4p": 0.054, "S 3p": 0.033}}, "structure": {"cell": {"a": 8.504, "c": 21.128}, "sites": [["La", "6c", 0, 0, 0.2446], ["La", "18h", 0.1654, 0.8346, 0.0887], ["P", "9d", 0.5, 0, 0.5], ["Se", "3a", 0, 0, 0], ["Se", "9e", 0.5, 0, 0], ["S", "3b", 0, 0, 0.5]], "relaxed_in": "r²SCAN+rVV10", "starting_structure": "a calculated one from the Alexandria database"}, "ground_state": {"method": "r²SCAN+rVV10", "program": "our DFT code", "energy_above_hull_meV_per_atom": 0, "magnetic_order": "none"}, "notes_on_the_results": {"notes": ["Part of La 5d lies far down, among the s bands, which pull its lower mark down to −8.9 eV, and can pull its centre too, which comes out at −3.21 eV, so neither is given as a value.", "Within 1.5 eV of the Fermi level the density of states, per eV and atom and averaged over about 0.1 eV, is highest (1.66) at the upper end of that range. Unaveraged, it is under 0.002, as in a gap or a very light band, from about −2.07 to −1.42 eV."]}, "run_times": {"this_property": ["Our DFT code, r²SCAN+rVV10 single point with density of states (16 atoms, 5×5×5 k-mesh, 10×10×10 k-mesh for the density of states): 31 s on 16 vCPUs (AMD EPYC)."]}}